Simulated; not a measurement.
{"step": "SiH2Cl2* → SiHCl2* + H*", "covered_by": "CH2CHCH2*, 7 in the cell, or 6.3 a nm²", "face": "CoSi₂(111)", "about": "Part of a network of reactions for the thermal atomic layer deposition of CoSi2 on itself. The slab was cut from the crystal at rev-vdW-DF2's lattice (a = 5.349 Å), and is 10.7 Å thick, with its lowest 50% of atoms held and Si outermost. In rev-vdW-DF2 it had the lowest surface energy of 18 endings of 9 low-index faces that aren't polar, each in its smallest cell, at chemical potentials midway between those of the film's equilibria with its two neighbouring solids. In rev-vdW-DF2's tests of this slab with Cl, CO and an adatom, a finer k-mesh than the energies' moved an energy of adsorption by up to 0.02 eV (1.6%), a wider cell (where the site was the same) by 0.01 eV (1.2%), and more held layers by 0.09 eV (7.5%), where the percentages are of those energies' mean size.", "method": "Plane-wave PAW DFT in our DFT code. rev-vdW-DF2 made the structures and vibrations, from starts that learned potentials proposed, and r²SCAN+rVV10, optB88-vdW and RPBE are single points on those structures. optB88-vdW is close kin to rev-vdW-DF2, so their agreement shows little. RPBE has no dispersion, so it binds large fragments too weakly, to the slab and to each other. A star marks what is adsorbed. Energies are electronic, with no zero-point energy unless they say so. PET-MAD ran with D3 dispersion. The slab is Co36Si72, with its lowest 54 atoms held, in a cell of 1.12 nm² by 30 Å, with a dipole correction. Its k-mesh is 2×2 shifted for structures and 3×3 shifted for energies, which are extrapolated from a Gaussian smearing of 0.2 eV. Each energy had a search for lower electronic states. rev-vdW-DF2's also tested for a magnet, and the other methods have spin only where it found one. In a bond or a structure the slab's atoms are marked (s) and the layer's (l), and z is from the slab's highest atom under the layer alone. Atoms count as bonded within 1.22 times the sum of their covalent radii plus 0.1 Å, and hollows of different stacking aren't told apart. Wavenumbers are with the slab held still, so by the reduced mass the stretch of a bond to one of its atoms is too low, by up to about half where that atom is much the lighter. The layer is held still too, so the stretch of a heavy atom's bond to one of its light atoms can be several times too low. The layer's copies are spectators, and whatever the equation names is added to them. Every structure has that same count, which stay whole on the slab but are arranged anew, and its energy is taken against the layer alone, as its own search arranged it, which needn't be the lowest way. What is added can squeeze the spectators into the rest of a small cell, which can cost more than on a wide face at this coverage. Only a metal atom that is added, bare or in a complex, may bond to spectators, and not if one of its ligands is their like. Any other bond to one counts as another species, and so as another step. Whether such a layer would form, or last at a process's temperature, isn't tested here. Each reactant and product is at its lowest found, in a cell of its own with the whole layer. But SiH2Cl2* was sought by landing the free molecule, so a lower form may lie behind a barrier. A path may pass through such a form, and the values still count from the given one.", "the_layer_alone_in_rev-vdW-DF2": {"copies_by_their_bonds": {"C to 1 Si": 5, "C to 1 Co; C to 1 Si (×2)": 2}, "it_rebuilds_the_face": "It moves atoms of the slab by up to about 0.9 Å."}, "search": "The learned potential PET-MAD began 18 scans and 40 guesses with the bonds half made, tried tops in 160 further arrangements of the spectators, and refined the lowest. DFT tried 2 of its lowest paths, and a lower one may exist. Moves between sites, of the spectators too, are taken to be faster than the step.", "known_errors": ["Against 15 barriers of small molecules on Ru, Rh, Ir and NiAl, derived from measurements (three are those of functionals that match molecular beams, one of them RPBE), the mean absolute error was 0.41 eV (46% of the mean size) in rev-vdW-DF2, 0.50 (55%) in r²SCAN+rVV10, 0.35 (39%) in optB88-vdW and 0.16 (18%) in RPBE. On average rev-vdW-DF2 put the 7 from the gas 0.56 eV (77%) too low, the 5 splittings on the surface 0.29 eV (31%) too low and the 3 recombinations 0.28 eV (22%) too high. In rev-vdW-DF2, 29 differences between them of over 0.2 eV (0.87 on average) were 58% off, and 86% had the right sign. So rev-vdW-DF2 missed our pass mark (0.2 eV and 25%, with differences under 50% off and 85% right in sign). RPBE met it. Trends between faces are barely tested. No measured case had a halogen, a precursor or a large ligand, or was on Mo or a silicide.", "That check is of clean faces. Among spectators only two values were checked, water's binding among O on Ru and CO's barrier to burning among O on Rh (with 0.44 of a layer, against the measured 0.5), and the mean absolute error was 0.18 eV (20% of the mean size) in rev-vdW-DF2, 0.33 (37%) in r²SCAN+rVV10, 0.18 (21%) in optB88-vdW and 0.27 (30%) in RPBE. These are too few for a pass.", "A lower arrangement may exist. A fragment that is no step's reactant has seldom had such a start.", "Of 161 random states and tops on covered faces, a search twice as long from another seed found one lower by over 0.1 eV for 29 (18%), by 1.12 eV at most, and only a higher one for 25. It found one for 1 of the 2 that had none.", "In 14 random cases with no spin in the narrower cells, VASP's r²SCAN+rVV10 gave the saddles' heights over their two ends within 0.008 eV of this program's on average (1.0% of their mean size), and 0.04 eV at worst."], "outcome": "The top is a saddle that was converged on DFT's forces, with a negative curvature along its mode. DFT relaxations from its two sides gave the structures before and after it. Those could stop at 0.05 eV/Å, so either may be a shelf and no true minimum.", "top_above_the_reactants_eV": {"covered": {"rev-vdW-DF2": 2.06, "r²SCAN+rVV10": 2.31, "optB88-vdW": 2.04, "RPBE": 2.72, "range": "0.68 eV, 30% of their mean size (0.27 eV without RPBE)"}, "clean": {"rev-vdW-DF2": 0.35, "r²SCAN+rVV10": 0.26, "optB88-vdW": 0.4, "RPBE": 0.36}}, "top_above_the_free_molecule_eV": {"covered": {"rev-vdW-DF2": 1.63, "r²SCAN+rVV10": 1.88, "optB88-vdW": 1.47, "RPBE": 2.89, "range": "1.42 eV, 72% of their mean size (0.41 eV without RPBE)", "signs": "agree"}, "clean": {"rev-vdW-DF2": -0.01, "r²SCAN+rVV10": -0.1, "optB88-vdW": -0.04, "RPBE": 0.55}}, "top_above_the_products_eV": {"covered": {"rev-vdW-DF2": 0.69, "r²SCAN+rVV10": 1.03, "optB88-vdW": 0.6, "RPBE": 1.17, "range": "0.57 eV, 65% of their mean size (0.43 eV without RPBE)"}, "clean": {"rev-vdW-DF2": 1.39, "r²SCAN+rVV10": 1.54, "optB88-vdW": 1.28, "RPBE": 1.13}}, "reaction_energy_eV": {"covered": {"rev-vdW-DF2": 1.37, "r²SCAN+rVV10": 1.29, "optB88-vdW": 1.44, "RPBE": 1.55, "range": "0.26 eV, 18% of their mean size (0.15 eV without RPBE)", "signs": "agree"}, "clean": {"rev-vdW-DF2": -1.04, "r²SCAN+rVV10": -1.28, "optB88-vdW": -0.88, "RPBE": -0.76}}, "rates": {"about": "By transition-state theory, at kT/h over the highest in free energy of the top and the two sides, with no tunnelling, diffusion or count of equivalent paths. Where two fragments meet, a constant is per site, and is to be multiplied by both coverages. The adsorbate's atoms vibrate harmonically on a rigid slab, with imaginary modes and those under 50 cm⁻¹ raised to that, which understates the entropy of what is loosely bound. They leave out the layer's own vibrations and the entropy of its arrangements.", "°C": [200, 300, 400], "forward": {"rev-vdW-DF2_zero_point_change_to_the_top_eV": -0.09, "rev-vdW-DF2_prefactor_over_the_top_at_300_°C_per_s": "4.0e+11", "log10_rate_constant_per_s": {"rev-vdW-DF2": [-9.3, -5.7, -3.1], "r²SCAN+rVV10": [-12.1, -7.9, -5.0], "optB88-vdW": [-9.1, -5.5, -2.9], "RPBE": [-16.4, -11.5, -8.0], "range": [7.3, 6.0, 5.1], "range_without_RPBE": [3.0, 2.4, 2.1]}}, "backward": {"rev-vdW-DF2_zero_point_change_to_the_top_eV": -0.01, "rev-vdW-DF2_prefactor_over_the_top_at_300_°C_per_s": "1.4e+11", "log10_rate_constant_per_s": {"rev-vdW-DF2": [4.0, 5.2, 6.1], "r²SCAN+rVV10": [0.3, 2.2, 3.5], "optB88-vdW": [4.9, 5.9, 6.7], "RPBE": [-1.2, 0.9, 2.4], "range": [6.1, 5.0, 4.3], "range_without_RPBE": [4.6, 3.7, 3.2]}}, "from_the_gas": {"about": "Of an ideal gas that is trapped at every collision, and then either leaves or takes this step, on 15 sites a nm². It assumes a free way to where the path begins, which may be a ready hole in the layer, so the real chance may be orders of magnitude lower.", "collisions_per_site_and_s_at_10_Pa": [8000.0, 7300.0, 6700.0], "log10_chance_per_collision_if_the_way_in_is_free": {"rev-vdW-DF2": [-21.2, -18.1, -15.8], "r²SCAN+rVV10": [-23.8, -20.2, -17.7], "optB88-vdW": [-19.4, -16.6, -14.6], "RPBE": [-34.5, -29.1, -25.2], "range": [15.1, 12.5, 10.6], "range_without_RPBE": [4.4, 3.6, 3.1]}}}, "in_rev-vdW-DF2": {"apart": {"SiH2Cl2*": "it lies clear of the slab", "SiHCl2*": "it lies clear of the slab", "H*": "H to 1 Co"}, "along_the_path": {"before": {"eV_against_the_top_on_the_structures_mesh": -1.99, "parting_Si2–H4_Å": 1.48, "bonded": "it lies clear of the slab"}, "top": {"eV_against_the_top_on_the_structures_mesh": 0.0, "parting_Si2–H4_Å": 2.18, "bonded": "H to 1 Si"}, "after": {"eV_against_the_top_on_the_structures_mesh": -0.11, "parting_Si2–H4_Å": 3.12, "bonded": "H to 1 Si"}}, "at_the_top": {"bonds_to_the_slab_Å": {"H4–Si(s)": [1.67]}, "own_bonds_Å": {"Cl1–Si2": 2.1, "Si2–H3": 1.5, "Si2–Cl5": 2.11}, "bader_charge_e": -0.49, "bader_charges_e": {"Cl1": -0.72, "Si2": 1.99, "H3": -0.59, "H4": -0.44, "Cl5": -0.72}, "work_function_eV": {"the_layer_alone": 4.17, "with_it": 4.65}, "wavenumbers_cm-1": "226i 46 63 76 95 166 178 355 449 491 681 716 957 1088 2104", "to_the_nearest_spectators_Å": ["Si2–H(l) 2.26", "H3–H(l) 2.52", "Cl1–H(l) 2.65"], "structure_Å": "Cl1 0.00 0.00 4.98; Si2 0.51 -1.64 3.78; H3 1.95 -1.93 4.09; H4 0.64 -1.05 1.68; Cl5 -0.49 -3.23 4.74; Si(s) 0.18 -0.69 0.12; H(l) -0.35 -2.50 1.88; H(l) 3.59 -3.81 4.47; H(l) 1.13 1.33 2.98"}}, "notes": ["SiHCl2* is bound differently on the clean face (Si to 1 Co and 2 Si), so the two faces' values are of unlike states.", "On the clean face, the saddle's mode hardly changes the reacting Si–H distance, so it's mainly another motion, such as a turn, a slide or an approach to the slab.", "In RPBE the reactant lies above the free molecule at this structure, so barriers and rates from that state mean little there."], "doubts": ["Some of these results are doubtful; see the notes after them."], "notes_on_the_results": {"doubts": ["SiH2Cl2*, with the layer, moves an atom of the slab by about 0.93 Å, so it doesn't simply lie on the face as that was cut.", "SiHCl2*, with the layer, moves an atom of the slab by about 0.92 Å, so it doesn't simply lie on the face as that was cut.", "In rev-vdW-DF2 2 of 6 starts of SiHCl2* didn't stay as they were. The lowest of those bonded to a spectator, or changed or pushed off one, 1.02 eV below the given state, which may be short-lived.", "H*, with the layer, moves an atom of the slab by about 0.91 Å, so it doesn't simply lie on the face as that was cut.", "The top, with the layer, moves an atom of the slab by about 0.88 Å, so it doesn't simply lie on the face as that was cut.", "Past the top one product has yet to bond to the surface. DFT didn't follow the rest of the way, so the barrier may be too low."]}, "run_times": ["a search for a fragment's layers with the learned potential PET-MAD (196 atoms): 9,457 s on 16 vCPUs (AMD EPYC).", "anneals by molecular dynamics, and relaxations with a learned potential, and not DFT (164 atoms): 122 s on one shared H100.", "relaxations with a learned potential, and not DFT (164 atoms): 2 s on one shared H100.", "rev-vdW-DF2 relaxation of a slab in our DFT code, 5 runs (164 atoms): 166 to 236 s each on 16 vCPUs (AMD EPYC).", "rev-vdW-DF2 single point on a slab in our DFT code, with a search for lower electronic states, 3 runs (164 to 169 atoms): 62 to 554 s each on 16 vCPUs (AMD EPYC).", "a search for a fragment's poses with the learned potential PET-MAD (113 atoms): 356 s on 16 vCPUs (AMD EPYC).", "a search for a step's saddles with the learned potential PET-MAD, 2 runs (113 to 169 atoms): 1,928 to 7,088 s each on 16 vCPUs (AMD EPYC, Intel Xeon).", "a search for a fragment's poses among spectators with the learned potential PET-MAD (169 atoms): 1,660 s on 16 vCPUs (Intel Xeon).", "rev-vdW-DF2 search for a saddle and its ends in our DFT code, with the learned potential PET-MAD choosing the steps (169 atoms): 1,274 s on 16 vCPUs (AMD EPYC).", "r²SCAN+rVV10 single point on a slab in our DFT code, with a search for lower electronic states, 2 runs (164 to 169 atoms): 289 to 392 s each on 16 vCPUs (AMD EPYC, Intel Xeon).", "optB88-vdW single point on a slab in our DFT code, with a search for lower electronic states, 2 runs (164 to 169 atoms): 96 to 151 s each on 16 vCPUs (AMD EPYC, Intel Xeon).", "RPBE single point on a slab in our DFT code, with a search for lower electronic states, 2 runs (164 to 169 atoms): 65 to 72 s each on 16 vCPUs (AMD EPYC).", "rev-vdW-DF2 force constants of an adsorbate by finite differences in our DFT code (169 atoms): 679 s on 16 vCPUs (AMD EPYC)."]}